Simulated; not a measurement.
{"film": "amorphous In–Zn oxide (In:Zn = 2:1)", "defect": "an oxygen vacancy", "method": "Plane-wave PAW DFT in VASP 6.6.1, with the potentials In_d, Ga_d_GW, Zn, O and H, at 450 eV, in a periodic amorphous cell of about 72 metal atoms, made self-consistent at the one k-point (¼, ¼, ¼). Each run begins with a rough one in PBEsol, which in a charged cell gives a BRMIX warning, as it starts from neutral atoms. Every run is a single point at a structure that r²SCAN relaxed in our DFT code, in a cell that a learned potential had quenched. A defect's structure is a minimum from a search about one site. It needn't be the lowest there, nor its charge the stable one. The cell has one defect for about 100 O, and a uniform background cancels any charge. Its O are matched to the perfect film's by the least movement, which also names any vacant site, and a distance from the defect is from the nearest of that site and its H. r²SCAN and LAK are meta-GGAs, and HSE06 is a screened hybrid. A quadrupole coupling, as NMR sees it, is C_Q = eQV_zz/h, where V_zz is the largest principal value in size of the electric field gradient at the nucleus, with the atoms at rest and no spin. η is that tensor's asymmetry, from 0 to 1, and near 1 the sign of C_Q means little. Q is 2.85783 for ²H, −25.58 for ¹⁷O, 772 for ¹¹⁵In, 107 for ⁷¹Ga and 122 for ⁶⁷Zn, in mb (Pyykkö, Mol. Phys. 116, 1328, 2018), the last good to 8%. The cores are frozen, so their polarisation is left out. The atoms described are any H, any hydroxyl's O, the nearest metal to any H on metal and, where electrons are trapped, the nearby metal or pair of metals whose spheres gain most s electrons in r²SCAN. Beside an H, those must also match the metals that hold the electrons in our DFT code. If that leaves no O or no metal, the most changed one is added, which is that within 4 Å whose 1s level the defect moves most, up or down. In, Ga and Zn count as bonded to O within 2.65, 2.35 and 2.5 Å, and to H within 2.45, 2.2 and 2.25, and H to O within 1.3.", "film's_making": "The film is modelled by 8 cubic, periodic and stoichiometric cells of 168 atoms, with no surface and no hydrogen of their own. A learned potential cooled each from a melt, at 30 K/ps from 1,900 to 700 K, at no pressure. Most compositions were cooled more slowly, but those like this one then tend to crystallise. r²SCAN relaxed the cells to zero pressure, though a cube keeps a shear stress of about 1 GPa, and aged them: it put a vacancy (neutral, and +2) or a proton at each O, or a hydride beside each metal atom, relaxed, undid that and relaxed again, and kept any form that was over 0.04 eV lower with no O–O or metal–metal bond. A wider search can still find lower ones. A sputtered or ALD film isn't made so, and its structure may differ.", "known_errors": "Against PySCF's r²SCAN with all electrons in 11 small molecules, the gradients at In, Ga and Zn were on average 10 to 12% too small with the usual potentials, and 2 to 4% with semicore ones, which free the next s and p shells. With either they were about 4% too small at O, and 3% too large at H. In four cells of amorphous InGaZnO₄, semicore potentials raised In's by 10%, Ga's by 9% and Zn's by 4%. No value here is corrected for that. In five defects' cells with the usual potentials, a cutoff of 600 eV or four k-points moved an element's in r²SCAN by under 1% on average. No larger cell was tried, and no second code has repeated a film.", "lab_check": "Against seven measured couplings of Zn, Ga and O in crystalline oxides and hydroxides, r²SCAN's median miss was 20%, which misses our bar of 15%, LAK's 20% and HSE06's 18%. r²SCAN's were 20 to 26% too small at three Ga, 43% at the one Zn, and up to 17% too large at three O. With semicore potentials, which we tried afterwards, its median miss was 18%. We found none at In or H, or in a film.", "series": "Quadrupole couplings: oxygen vacancies in amorphous In–Zn oxide (In:Zn = 2:1)", "cell": {"name": "cell 4, site 144", "atoms_with_no_defect": "In48 Zn24 O96", "side_Å": 13.02, "film's_density_g/cm³": 6.48}, "charge": "0", "metals_about_the_vacant_site_in_the_perfect_film": "In3Zn", "atoms_within_4_Å_of_the_defect_or_described_below,_by_their_numbers_in_this_cell,_xyz_in_Å": "the vacant site: 0.00 0.00 0.00; In 40: 1.47 -0.11 0.74; Zn 69: -0.99 1.51 0.26; In 24: 0.56 -0.02 -1.97; O 111: -2.38 0.19 0.03; O 91: 0.26 -1.78 1.70; O 106: 0.68 -2.07 -1.40; O 165: -0.71 1.70 2.20; In 16: -0.76 -2.82 0.11; O 125: 2.74 0.51 -1.35; O 141: 0.10 2.01 -2.45; O 103: -1.29 -0.70 -2.90; O 112: 2.98 -1.58 0.86; O 153: -1.04 3.30 -0.39; O 107: 2.76 1.51 1.52; In 11: -3.15 -0.35 -1.84; In 21: 1.20 2.06 2.86; In 46: -0.63 -1.10 3.52", "about_this_form": ["In r²SCAN this form's highest filled level lies 0.3 to 0.7 eV under the conduction edge. ", "The film doesn't go back once this defect is undone, so its changes include a lasting rearrangement.", "In 21 gains under 0.2 e of Bader charge in our DFT code's r²SCAN, or a tenth of the two trapped electrons, so it isn't counted as sharing them."], "nuclei": [{"nucleus": "¹⁷O of atom 103", "is": "the most changed O within 4 Å", "neighbours_(and_how_many_O_each_metal_has)": "Zn at 2.06 Å (4 O), In at 2.17 Å (5 O), In at 2.18 Å (6 O), In at 2.18 Å (5 O)", "from_the_defect_Å": 3.25, "in_the_perfect_film": "Zn at 2.01 Å (5 O), In at 2.10 Å (6 O), In at 2.18 Å (6 O), In at 2.23 Å (6 O)", "moved_from_there_Å": 0.23, "in_the_perfect_film_in_r²SCAN": {"C_Q_MHz": 2.26, "η": 0.15}, "C_Q_MHz": {"r²SCAN": 1.12, "LAK": -1.04, "HSE06": 1.19}, "η": {"r²SCAN": 0.97, "LAK": 0.96, "HSE06": 1.0}}, {"nucleus": "¹¹⁵In of atom 40", "is": "a metal with a share of the trapped electrons", "neighbours": "O at 2.11, 2.21, 2.27 and 2.52 Å; nearest metal In at 2.86 Å", "from_the_defect_Å": 1.65, "in_the_perfect_film": "O at 2.12, 2.15, 2.16, 2.24 and 2.25 Å; nearest metal In at 3.23 Å", "moved_from_there_Å": 0.9, "s_electrons_gained_in_r²SCAN": 0.19, "in_the_perfect_film_in_r²SCAN": {"C_Q_MHz": 191, "η": 0.32}, "C_Q_MHz": {"r²SCAN": 311, "LAK": -327, "HSE06": -332}, "η": {"r²SCAN": 0.99, "LAK": 0.94, "HSE06": 0.99}}, {"nucleus": "¹¹⁵In of atom 21", "is": "a metal that gains s electrons but holds little of the trapped ones", "neighbours": "O at 2.02, 2.06, 2.13 and 2.14 Å; nearest metal In at 3.05 Å", "from_the_defect_Å": 3.73, "in_the_perfect_film": "O at 2.16, 2.18, 2.18, 2.21, 2.25 and 2.33 Å; nearest metal Zn at 3.05 Å", "moved_from_there_Å": 1.92, "s_electrons_gained_in_r²SCAN": 0.07, "in_the_perfect_film_in_r²SCAN": {"C_Q_MHz": -71, "η": 0.69}, "C_Q_MHz": {"r²SCAN": -288, "LAK": -285, "HSE06": -305}, "η": {"r²SCAN": 0.79, "LAK": 0.79, "HSE06": 0.79}}], "other_atoms_within_4_Å": {"columns": "the atom (and its neighbours), its distance from the defect in Å, C_Q in MHz in the perfect film in r²SCAN, the same here in r²SCAN, LAK and HSE06, and η here in r²SCAN", "rows": ["Zn 69 (3 O, was 4 O) 1.82 22.7 30.7 29.9 30.3 0.58", "In 24 (5 O, was 6 O) 2.05 145 -122 -120 -129 0.84", "O 111 (In2Zn, was In2Zn2) 2.38 -2.97 4.25 3.87 4.49 0.66", "O 91 (In4) 2.48 2.50 -1.96 -1.85 -2.18 0.30", "O 106 (In4) 2.59 1.68 2.66 2.45 2.73 0.66", "O 165 (In2Zn) 2.86 3.80 3.80 3.45 4.04 0.41", "In 16 (5 O, was 6 O) 2.93 -351 305 301 327 0.43", "O 125 (In4Zn, was In3Zn) 3.10 2.61 1.29 1.25 1.31 0.34", "O 141 (In3Zn) 3.17 1.76 -2.26 -2.09 -2.29 0.39", "O 112 (In4) 3.48 1.95 3.30 3.02 3.54 0.11", "O 153 (InZn2, was In2Zn2) 3.48 1.66 3.59 3.37 3.82 0.64", "O 107 (In4) 3.49 3.71 -3.65 -3.41 -3.86 0.74", "In 11 (5 O, was 6 O) 3.66 136 -91 -89 -97 0.25", "In 46 (5 O) 3.74 -139 -202 -200 -214 0.90"]}, "run_times": ["r²SCAN ground state, with core levels and field gradients, in VASP, 2 runs (167 to 168 atoms): 669 to 707 s each on 16 vCPUs (AMD EPYC).", "LAK ground state, with core levels and field gradients, in VASP (167 atoms): 576 s on 16 vCPUs (Intel Xeon).", "HSE06 ground state, with core levels and field gradients, in VASP (167 atoms): 2,651 s on 16 vCPUs (AMD EPYC)."]}